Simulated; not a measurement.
{"formula": "ScHfSb2", "space_group": "R-3m", "property": "electric field gradients and quadrupole couplings", "method": {"name": "r²SCAN", "program": "dft", "known_error": "In our tests on 74 crystals, 83 quadrupole couplings of various elements lay typically 10% from the measured ones, and within 25% four times in five, though small ones can be far off."}, "notes": ["The gradients are for atoms at rest. Vzz is the tensor's principal value of largest size. A coupling is the size of eQVzz/h, for the isotope's tabulated quadrupole moment Q (Stone, IAEA, INDC(NDS)-0833, 2021).", "Spin–orbit coupling is left out, which can move the gradients at and beside Hf and Sb. In our tests it moved some heavy elements' by next to nothing, and Bi's in Bi₂Se₃ by over half."], "caution": "Some of these results are doubtful; see the notes after them.", "values": {"sites": {"Sc": {"Vzz_1e21_V_per_m2": 0.46, "asymmetry": 0.0, "isotope": "45Sc", "quadrupole_coupling_size_MHz": 2.46, "highest_NQR_line_MHz": 0.527}, "Hf": {"Vzz_1e21_V_per_m2": -3.45, "asymmetry": 0.0, "isotope": "177Hf", "quadrupole_coupling_size_MHz": 281, "highest_NQR_line_MHz": 60.3}, "Sb": {"Vzz_1e21_V_per_m2": -0.5, "asymmetry": 0.0, "Vzz_axis": "along c", "isotope": "121Sb", "quadrupole_coupling_size_MHz": 6.55, "highest_NQR_line_MHz": 1.97}}}, "structure": {"cell": {"a": 4.111, "c": 20.312}, "sites": [["Sc", "3a", 0, 0, 0], ["Hf", "3b", 0, 0, 0.5], ["Sb", "6c", 0, 0, 0.2494]], "relaxed_in": "r²SCAN", "starting_structure": "a calculated one from the Alexandria database"}, "ground_state": {"method": "r²SCAN", "program": "dft", "energy_above_hull_meV_per_atom": 68, "magnetic_order": "none"}, "notes_on_the_results": {"notes": ["By Löwdin's projections, Sb's p orbital along the axis of Vzz holds 1.32 electrons, and the two across it 1.31 each on average. These counts move charge from anions to cations, so they compare only between sites with like neighbours, and to about 0.03 electron. In our tests an imbalance of under 0.2 electron followed the gradient poorly.", "At Sc and Hf, a coarser mesh of k-points may change the gradient by up to a quarter, or by 0.04 × 10²¹ V/m² where it is small."]}, "run_times": {"this_property": ["r²SCAN single point with electric field gradients (4 atoms, 10,976 k-points): 24 s on 16 vCPUs (AMD EPYC).", "r²SCAN single point with electric field gradients (4 atoms, 4,000 k-points): 41 s on 4 vCPUs (AMD EPYC).", "r²SCAN single point (4 atoms, 2,048 k-points): 20 s on 4 vCPUs (AMD EPYC).", "Together these used 10 vCPU-minutes."]}}